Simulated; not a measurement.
{"formula": "ZnS", "space_group": "P3m1", "property": "orbital make-up of the electronic states", "method": {"name": "r²SCAN, with Löwdin's projections of the states", "program": "our DFT code", "known_error": "In our tests on 61 crystals, our DFT code and VASP agreed within 0.05 eV on a centre and 1 point on a share nine times in ten, but another choice of orbitals often changes a share by 10 to 60% of itself, and typically moves a centre by 0.1 eV, or by 0.3 for an early metal's d and 0.7 for a metal's p."}, "notes": ["Our DFT code projects the states on free atoms' orbitals, made orthogonal by Löwdin's method, and our own script averages over energy, so counts and shares are approximate.", "A shell's centre is the mean energy of the middle 80% of its filled states, over all its element's atoms, and its marks are the means around their 10% and 90% points. Its count includes its share of the bonds, so a formally empty shell has one too.", "In our tests against measurement (in arXiv:1505.05245 and arXiv:2007.11150), r²SCAN put the d states of Zn and Cd 1.6 to 3.2 eV too high.", "Energies are from the valence-band top, and states are counted down to −17 eV. A shell may have gaps between its marks, so its centre is a mean and needn't be a level. Weight in a distant band can pull a mark far out, and the centre too.", "The shares of the highest filled and the lowest empty state are means over any states that are degenerate with them. Those within 0.3 eV can differ, since a flatter band nearby can outweigh that state.", "The remaining notes are on the crystal's structure and ground state.", "The gap in r²SCAN is typically 20 to 30% too narrow, by our tests."], "caution": "Some of these results are doubtful; see the notes after them.", "structure": {"cell": {"a": 3.81, "c": 56.043}, "sites": [["Zn", "1a", 0, 0, 0], ["Zn", "1a", 0, 0, 0.1112], ["Zn", "1a", 0, 0, 0.2778], ["Zn", "1a", 0, 0, 0.389], ["Zn", "1a", 0, 0, 0.6112], ["Zn", "1a", 0, 0, 0.7778], ["Zn", "1b", "1/3", "2/3", 0.0556], ["Zn", "1b", "1/3", "2/3", 0.2222], ["Zn", "1b", "1/3", "2/3", 0.4445], ["Zn", "1b", "1/3", "2/3", 0.5557], ["Zn", "1b", "1/3", "2/3", 0.7222], ["Zn", "1b", "1/3", "2/3", 0.8889], ["Zn", "1c", "2/3", "1/3", 0.1667], ["Zn", "1c", "2/3", "1/3", 0.3334], ["Zn", "1c", "2/3", "1/3", 0.5001], ["Zn", "1c", "2/3", "1/3", 0.6667], ["Zn", "1c", "2/3", "1/3", 0.8333], ["Zn", "1c", "2/3", "1/3", 0.9445], ["S", "1a", 0, 0, 0.0696], ["S", "1a", 0, 0, 0.2361], ["S", "1a", 0, 0, 0.3473], ["S", "1a", 0, 0, 0.5696], ["S", "1a", 0, 0, 0.7361], ["S", "1a", 0, 0, 0.9584], ["S", "1b", "1/3", "2/3", 0.0139], ["S", "1b", "1/3", "2/3", 0.1806], ["S", "1b", "1/3", "2/3", 0.4028], ["S", "1b", "1/3", "2/3", 0.5141], ["S", "1b", "1/3", "2/3", 0.6806], ["S", "1b", "1/3", "2/3", 0.8472], ["S", "1c", "2/3", "1/3", 0.1251], ["S", "1c", "2/3", "1/3", 0.2917], ["S", "1c", "2/3", "1/3", 0.4584], ["S", "1c", "2/3", "1/3", 0.6251], ["S", "1c", "2/3", "1/3", 0.7917], ["S", "1c", "2/3", "1/3", 0.9029]], "relaxed_in": "r²SCAN", "starting_structure": "a calculated one from the Materials Project"}, "values": {"filled_shells": {"Zn 3d": {"electrons_per_atom": 10.0, "centre_eV": -6.13, "lower_mark_eV": -6.5, "upper_mark_eV": -5.2}, "S 3p": {"electrons_per_atom": 5.2, "centre_eV": -2.62, "lower_mark_eV": -5.8, "upper_mark_eV": -0.8}}, "shares_within_0.3_eV_of_the_valence_band_top_percent": {"S 3p": 88, "Zn 3d": 10, "the rest": 2}, "shares_within_0.3_eV_of_the_conduction_band_bottom_percent": {"S 3p": 5, "the rest": 95}, "shares_of_the_highest_filled_state_percent": {"S 3p": 89, "Zn 3d": 10, "the rest": 1}, "shares_of_the_lowest_empty_state_percent": {"the rest": 100}}, "ground_state": {"method": "r²SCAN", "program": "our DFT code", "energy_above_hull_meV_per_atom": 0, "magnetic_order": "none"}, "notes_on_the_results": {"notes": ["The rest of the states lies in shells that aren't named, such as most elements' outer s, or in no orbital, as between the atoms. At the conduction-band bottom it is so large that the named shells are a poor description. Most metals' empty p shells aren't projected on, so their neighbours' counts and shares take in part of that weight."]}, "run_times": {"this_property": ["Our DFT code, r²SCAN single point with density of states (36 atoms, 192 k-points, 867-point k-mesh for the density of states): 3.6 min on 16 vCPUs (AMD EPYC)."]}}